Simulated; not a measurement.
{"material": "NiSi on 3C-SiC(001)", "family": "contacts to silicon carbide", "design": {"semiconductor": "3C-SiC", "face": "(001)", "contact": "NiSi"}, "name": "NiSi on 3C-SiC(001)", "semiconductor": "3C-SiC", "semiconductor_face": "(001)", "contact": "NiSi", "contact_structure": "MnP type", "contact_space_group": "Pnma", "spin": "none, so any magnetic order is left out", "terminating_element": null, "segregated_element": null, "method": "Periodic cells of alternating semiconductor and contact, each with two interfaces and its own orientation of the contact, which takes the strain. The learned potential PET-MAD chose each cell's endings and arrangement. Our DFT code then relaxed all but the semiconductor's middle in r²SCAN (PAW, 480 eV). A barrier joins r²SCAN's Fermi level to the bulk's HSE06 band edges through the electrostatic potential in that middle, with spin–orbit coupling in the valence edge. It and the interface energy are means of the cell's two interfaces. The interface energy is against the bulk semiconductor and the strained contact, whose strain energy is the learned potential's, at the chemical potentials given, which are in the middle of any range that is left free, and against the pure element for any added atoms. That with no reservoir has each cell at the potentials that favour it least, of those that the two crystals allow. A relaxation has settled once its forces are under 0.12 eV/Å and the next step promises under 0.03 eV, or once they are under 0.35 eV/Å and two steps have gained under 0.03 eV.", "check_against_measurements": {"summary": "This method failed its comparison with measurements on such contacts. Against 8 published barriers of cleanly laid or reacted contacts on bare 6H-SiC, it was 0.39 eV off (root mean square), and 0.18 eV too high on average. Seven more, on oxygen-covered 3C-SiC, were 0.71 eV too low. Over all 15, the difference between two contacts was 0.51 eV off, which is worse than the 0.41 eV of predicting none, and had the right sign in only 12 of 23 pairs that differ by 0.2 eV or more. Most compounds, and interface energies, are unchecked. The calculated gaps are 0.11 to 0.14 eV under the measured ones in Hara's thesis (Kyoto University). So these values are this method's, and aren't known to be a real contact's.", "properties": {}}, "notes": ["every interface is clean and at 0 K; the search lets the outer 3 to 4 Å of each crystal mix, which for a reactive metal can take up most or all of the contact, as that may be only 11 Å thick", "the search is short and can miss the lowest arrangement, and the barriers have no image lowering or band bending", "the k-mesh is shifted to leave out the zone's centre, so states at a band's very edge aren't sampled; a negative barrier means that the Fermi level lies in the band, and its size is rough", "VASP supplied the band edges' small steps from the k-mesh to the true extrema, and the spin–orbit shift"], "electron_barrier_eV": 0.5, "hole_barrier_eV": 1.72, "hse06_band_gap_eV": 2.22, "interface_energy_J_per_m2": 1.9, "interface_energy_with_no_reservoir_J_per_m2": 2.09, "values_are": "means over the cells", "cells_without_a_result": 0, "barrier_standard_error_eV": 0.16, "barrier_standard_error_is": "from the 0.27 eV by which such a contact's cells usually scatter", "chemical_potentials_against_the_elements_eV": {"Si": -0.36, "C": -0.36, "Ni": -0.6}, "cells": [{"contact_face": "(111)", "contact_strains_percent": [2.5, -2.9], "area_angstrom2": 75.8, "formula": "C80Ni43Si128", "electron_barrier_eV": 0.57, "hole_barrier_eV": 1.65, "interface_energy_J_per_m2": 1.98, "k_mesh": [4, 2, 1], "largest_force_eV_per_angstrom": 0.257, "relaxation_settled": true, "thickest_mixed_layer_angstrom": 0.0, "contact_atoms": 83, "contact_atoms_over_3.6_angstrom_from_the_semiconductors": 52, "structure_from_the_learned_potential": {"lattice_angstrom": [[-6.157, 0.0, 0.0], [-3.079, -12.314, 0.0], [-1.323, -0.821, 36.806]], "species": ["Ni", "Ni", "Ni", "Ni", "Si", "Si", "Si", "Si", "Si", "Ni", "Ni", "Ni", "Si", "Si", "Si", "Ni", "Ni", "Ni", "Ni", "Si", "Si", "Si", "Si", "Si", "Si", "Si", "Si", "C", "C", "C", "C", "C", "C", "C", "C", "Si", "Si", "Si", "Si", "Si", "Si", "Si", "Si", "C", "C", "C", "C", "C", "C", "C", "C", "Si", "Si", "Si", "Si", "Si", "Si", "Si", "Si", "C", "C", "C", "C", "C", "C", "C", "C", "Si", "Si", "Si", "Si", "Si", "Si", "Si", "Si", "C", "C", "C", "C", "C", "C", "C", "C", "Si", "Si", "Si", "Si", "Si", "Si", "Si", "Si", "C", "C", "C", "C", "C", "C", "C", "C", "Si", "Si", "Si", "Si", "Si", "Si", "Si", "Si", "C", "C", "C", "C", "C", "C", "C", "C", "Si", "Si", "Si", "Si", "Si", "Si", "Si", "Si", "C", "C", "C", "C", "C", "C", "C", "C", "Si", "Si", "Si", "Si", "Si", "Si", "Si", "Si", "C", "C", "C", "C", "C", "C", "C", "C", "Si", "Si", "Si", "Si", "Si", "Si", "Si", "Si", "C", "C", "C", "C", "C", "C", "C", "C", "Si", "Si", "Si", "Si", "Si", "Si", "Si", "Si", "C", "C", "C", "C", "C", "C", "C", "C", "Si", "Si", "Si", "Si", "Si", "Si", "Si", "Si", "Ni", "Ni", "Ni", "Ni", "Ni", "Si", "Si", "Ni", "Ni", "Si", "Si", "Si", "Si", "Ni", "Si", "Si", "Ni", "Ni", "Ni", "Ni", "Si", "Si", "Ni", "Ni", "Si", "Si", "Si", "Si", "Ni", "Ni", "Si", "Si", "Ni", "Ni", "Ni", "Ni", "Si", "Si", "Ni", "Ni", "Si", "Si", "Si", "Si", "Ni", "Ni", "Si", "Si", "Ni", "Ni", "Ni", "Ni", "Si", "Si", "Ni", "Ni", "Si", "Si", "Si", "Si", "Ni", "Ni", "Si", "Si"], "cartesian_positions_angstrom": [[-1.9, -5.497, -16.42], [-6.384, -11.577, -16.224], [-7.232, -7.991, -16.218], [-2.541, -1.751, -16.113], [-4.925, -7.747, -15.476], [-6.305, -1.377, -15.424], [-2.828, -3.802, -15.148], [-4.715, -10.543, -15.041], [-6.47, -4.49, -14.95], [-3.107, -9.051, -14.951], [-4.333, -5.446, -14.928], [-8.659, -11.513, -14.819], [-7.08, -9.699, -14.632], [-2.568, -6.88, -14.636], [-3.954, -0.741, -14.483], [-6.54, -6.598, -14.432], [-4.793, -2.919, -14.36], [-1.688, -0.245, -14.188], [-1.302, -2.712, -14.048], [-3.497, -9.22, -12.614], [-3.218, -12.289, -12.586], [-3.079, -3.04, -12.583], [-5.925, -9.274, -12.534], [-3.41, -6.135, -12.5], [-6.031, -3.041, -12.45], [-5.812, -6.128, -12.453], [-2.953, -0.049, -12.413], [-3.121, -10.749, -11.503], [-3.129, -7.717, -11.486], [-3.056, -4.591, -11.479], [-6.177, -7.71, -11.458], [-6.187, -10.79, -11.43], [-6.105, -1.485, -11.414], [-6.114, -4.588, -11.411], [-3.065, -1.566, -11.365], [-7.731, -7.701, -10.418], [-7.739, -10.756, -10.389], [-1.525, -4.614, -10.377], [-4.629, -10.78, -10.344], [-4.638, -7.705, -10.344], [-1.508, -1.542, -10.323], [-4.581, -4.592, -10.328], [-4.597, -1.515, -10.307], [-1.548, -6.162, -9.299], [-7.722, -9.226, -9.291], [-4.613, -6.153, -9.266], [-4.633, -9.241, -9.257], [-1.517, -3.089, -9.257], [-7.703, -12.28, -9.256], [-1.534, 0.003, -9.25], [-4.602, -3.064, -9.237], [-6.165, -6.159, -8.186], [-6.18, -9.232, -8.181], [-3.073, -6.158, -8.178], [-3.087, -9.232, -8.174], [-6.159, -12.298, -8.165], [-3.06, -3.073, -8.159], [-3.077, -12.304, -8.157], [-6.146, -3.083, -8.157], [-6.166, -7.694, -7.091], [-3.081, -7.694, -7.085], [-6.156, -4.626, -7.082], [-3.072, -4.62, -7.083], [-3.074, -1.529, -7.08], [-6.164, -10.763, -7.079], [-6.153, -1.536, -7.077], [-3.082, -10.766, -7.075], [-4.622, -7.694, -5.996], [-4.614, -4.622, -5.992], [-7.7, -7.694, -5.991], [-4.622, -10.767, -5.988], [-1.536, -4.62, -5.988], [-4.614, -1.537, -5.987], [-1.536, -1.534, -5.987], [-7.7, -10.77, -5.985], [-7.697, -9.232, -4.9], [-1.54, -6.157, -4.9], [-1.539, -3.077, -4.902], [-4.62, -9.23, -4.902], [-4.618, -6.158, -4.902], [-4.617, -3.08, -4.903], [-4.618, 0.002, -4.9], [-1.54, 0.004, -4.901], [-6.157, -12.314, -3.81], [-6.157, -9.236, -3.81], [-6.157, -6.157, -3.81], [-3.079, -12.314, -3.81], [-3.079, -9.236, -3.81], [-3.079, -6.157, -3.81], [-3.079, -3.079, -3.81], [-6.157, -3.079, -3.81], [-6.157, -10.775, -2.721], [-6.157, -7.696, -2.721], [-6.157, -4.618, -2.721], [-3.079, -10.775, -2.721], [-3.079, -7.696, -2.721], [-3.079, -4.618, -2.721], [-3.079, -1.539, -2.721], [-6.157, -1.539, -2.721], [-1.539, -1.539, -1.633], [-4.618, -10.775, -1.633], [-4.618, -7.696, -1.633], [-4.618, -1.539, -1.633], [-7.696, -10.775, -1.633], [-7.696, -7.696, -1.633], [-1.539, -4.618, -1.633], [-4.618, -4.618, -1.633], [-1.539, 0.0, -0.544], [-4.618, -9.236, -0.544], [-4.618, -6.157, -0.544], [-4.618, 0.0, -0.544], [-7.696, -9.236, -0.544], [-1.539, -6.157, -0.544], [-1.539, -3.079, -0.544], [-4.618, -3.079, -0.544], [-6.157, -3.079, 0.544], [-3.079, -12.314, 0.544], [-3.079, -9.236, 0.544], [-3.079, -3.079, 0.544], [-6.157, -12.314, 0.544], [-6.157, -9.236, 0.544], [-6.157, -6.157, 0.544], [-3.079, -6.157, 0.544], [-6.157, -1.539, 1.633], [-3.079, -10.775, 1.633], [-3.079, -7.696, 1.633], [-3.079, -1.539, 1.633], [-6.157, -10.775, 1.633], [-6.157, -7.696, 1.633], [-6.157, -4.618, 1.633], [-3.079, -4.618, 1.633], [-4.618, -4.618, 2.721], [-4.618, -1.539, 2.721], [-7.696, -10.775, 2.721], [-1.539, -4.618, 2.721], [-1.539, -1.539, 2.721], [-4.618, -10.775, 2.721], [-4.618, -7.696, 2.721], [-7.696, -7.696, 2.721], [-4.618, -3.079, 3.81], [-7.696, -12.314, 3.81], [-7.696, -9.236, 3.81], [-1.539, -3.079, 3.81], [-4.618, -12.314, 3.81], [-4.618, -9.236, 3.81], [-4.618, -6.157, 3.81], [-1.539, -6.157, 3.81], [-3.076, -6.158, 4.902], [-3.082, -3.091, 4.903], [-6.161, -12.311, 4.884], [-6.147, -6.168, 4.903], [-6.158, -3.084, 4.899], [-3.085, -12.308, 4.887], [-3.079, -9.236, 4.904], [-6.15, -9.233, 4.909], [-6.189, -1.525, 5.969], [-3.115, -1.533, 5.962], [-6.138, -4.636, 5.988], [-3.055, -7.689, 5.997], [-6.157, -10.784, 5.986], [-3.099, -10.781, 5.992], [-6.118, -7.696, 6.026], [-3.069, -4.634, 6.018], [-7.706, -10.795, 7.055], [-1.589, -1.503, 7.039], [-4.654, -1.535, 7.045], [-7.678, -7.683, 7.093], [-1.498, -4.625, 7.087], [-4.553, -7.702, 7.13], [-4.62, -4.655, 7.11], [-4.637, -10.789, 7.102], [-7.684, -9.266, 8.11], [-1.543, -3.037, 8.074], [-4.662, -3.088, 8.125], [-4.696, -0.01, 8.153], [-4.567, -9.274, 8.214], [-7.61, -6.136, 8.228], [-4.723, -12.312, 8.202], [-4.534, -6.171, 8.272], [-3.079, -3.061, 9.12], [-3.008, -9.372, 9.296], [-6.201, -2.814, 9.181], [-6.15, -8.989, 9.224], [-3.219, -0.04, 9.322], [-0.087, -0.156, 9.26], [-6.081, -6.534, 9.348], [-2.964, -6.003, 9.364], [-7.248, -10.3, 10.788], [-2.185, -7.829, 10.677], [-3.404, -1.705, 10.82], [-2.921, -4.226, 10.958], [-6.032, -1.571, 11.134], [-6.837, -3.826, 11.227], [-5.182, -9.926, 11.502], [-3.361, -11.347, 11.238], [-5.163, -5.324, 11.707], [-7.52, -12.312, 11.896], [-6.609, -6.953, 11.816], [-2.962, -6.182, 11.924], [-1.846, -0.59, 11.864], [-4.446, -7.824, 12.22], [-2.74, -9.36, 12.167], [-4.484, -3.104, 12.191], [-2.014, -2.677, 12.835], [-6.683, -8.922, 12.992], [-1.269, -5.146, 13.122], [-5.903, -11.355, 13.27], [-5.169, -4.858, 13.954], [-3.598, -11.09, 13.794], [-3.499, -6.388, 14.218], [-4.982, -0.25, 14.254], [-5.03, -8.092, 14.368], [-6.514, -1.944, 14.216], [-7.434, -7.125, 14.344], [-2.792, -1.06, 14.328], [-2.803, -8.871, 14.411], [-4.348, -2.724, 14.482], [-7.324, -10.404, 14.731], [-2.653, -4.216, 14.657], [-5.01, -10.11, 15.386], [-6.578, -3.927, 15.434], [-5.721, -6.366, 15.739], [-1.097, -0.204, 15.662], [-3.458, -5.999, 16.457], [-5.008, 0.13, 16.485], [-7.992, -7.583, 16.618], [-3.371, -1.423, 16.642], [-3.326, -9.298, 16.721], [-4.872, -3.142, 16.802], [-5.75, -8.383, 16.81], [-1.108, -2.164, 16.819], [-7.262, -10.056, 16.995], [-2.62, -3.867, 16.963], [-5.603, -11.604, 17.167], [-7.145, -5.43, 17.201], [-3.378, -11.272, 17.9], [-4.886, -5.117, 17.96], [-4.046, -7.568, 18.148], [-5.547, -1.393, 18.214], [-7.958, -7.245, 18.896], [-3.302, -1.059, 18.964], [-6.311, -8.806, 19.046], [-1.598, -2.592, 19.126], [-7.814, -10.522, 19.272], [-3.134, -4.285, 19.264], [-4.082, -9.542, 19.318], [-5.586, -3.384, 19.396], [-5.55, -11.23, 19.453], [-7.107, -5.114, 19.483], [-0.753, -0.416, 19.714], [-5.485, -6.702, 19.658]]}, "structure_relaxed_in_r2scan": {"lattice_angstrom": [[-6.157, 0.0, 0.0], [-3.079, -12.314, 0.0], [-1.308, -0.797, 36.848]], "species": ["Ni", "Ni", "Ni", "Ni", "Si", "Si", "Si", "Si", "Si", "Ni", "Ni", "Ni", "Si", "Si", "Si", "Ni", "Ni", "Ni", "Ni", "Si", "Si", "Si", "Si", "Si", "Si", "Si", "Si", "C", "C", "C", "C", "C", "C", "C", "C", "Si", "Si", "Si", "Si", "Si", "Si", "Si", "Si", "C", "C", "C", "C", "C", "C", "C", "C", "Si", "Si", "Si", "Si", "Si", "Si", "Si", "Si", "C", "C", "C", "C", "C", "C", "C", "C", "Si", "Si", "Si", "Si", "Si", "Si", "Si", "Si", "C", "C", "C", "C", "C", "C", "C", "C", "Si", "Si", "Si", "Si", "Si", "Si", "Si", "Si", "C", "C", "C", "C", "C", "C", "C", "C", "Si", "Si", "Si", "Si", "Si", "Si", "Si", "Si", "C", "C", "C", "C", "C", "C", "C", "C", "Si", "Si", "Si", "Si", "Si", "Si", "Si", "Si", "C", "C", "C", "C", "C", "C", "C", "C", "Si", "Si", "Si", "Si", "Si", "Si", "Si", "Si", "C", "C", "C", "C", "C", "C", "C", "C", "Si", "Si", "Si", "Si", "Si", "Si", "Si", "Si", "C", "C", "C", "C", "C", "C", "C", "C", "Si", "Si", "Si", "Si", "Si", "Si", "Si", "Si", "C", "C", "C", "C", "C", "C", "C", "C", "Si", "Si", "Si", "Si", "Si", "Si", "Si", "Si", "Ni", "Ni", "Ni", "Ni", "Ni", "Si", "Si", "Ni", "Ni", "Si", "Si", "Si", "Si", "Ni", "Si", "Si", "Ni", "Ni", "Ni", "Ni", "Si", "Si", "Ni", "Ni", "Si", "Si", "Si", "Si", "Ni", "Ni", "Si", "Si", "Ni", "Ni", "Ni", "Ni", "Si", "Si", "Ni", "Ni", "Si", "Si", "Si", "Si", "Ni", "Ni", "Si", "Si", "Ni", "Ni", "Ni", "Ni", "Si", "Si", "Ni", "Ni", "Si", "Si", "Si", "Si", "Ni", "Ni", "Si", "Si"], "cartesian_positions_angstrom": [[-1.88, -5.499, -16.452], [-6.316, -11.572, -16.211], [-7.194, -7.993, -16.244], [-2.456, -1.746, -16.113], [-4.887, -7.781, -15.501], [-6.263, -1.393, -15.426], [-2.809, -3.81, -15.124], [-4.632, -10.548, -15.046], [-6.443, -4.483, -14.983], [-3.034, -9.056, -14.944], [-4.296, -5.465, -14.978], [-8.595, -11.541, -14.839], [-6.998, -9.682, -14.66], [-2.512, -6.87, -14.619], [-3.911, -0.782, -14.513], [-6.499, -6.569, -14.51], [-4.788, -2.932, -14.37], [-1.663, -0.257, -14.201], [-1.286, -2.71, -14.059], [-3.472, -9.228, -12.609], [-3.184, -12.305, -12.581], [-3.073, -3.033, -12.588], [-5.91, -9.274, -12.514], [-3.435, -6.133, -12.498], [-6.035, -3.043, -12.446], [-5.85, -6.142, -12.483], [-2.956, -0.042, -12.421], [-3.115, -10.762, -11.502], [-3.132, -7.712, -11.488], [-3.064, -4.586, -11.482], [-6.185, -7.714, -11.456], [-6.183, -10.794, -11.429], [-6.105, -1.494, -11.409], [-6.121, -4.597, -11.424], [-3.067, -1.557, -11.373], [-7.733, -7.702, -10.418], [-7.735, -10.761, -10.385], [-1.531, -4.619, -10.387], [-4.625, -10.786, -10.342], [-4.641, -7.707, -10.346], [-1.51, -1.547, -10.324], [-4.59, -4.595, -10.335], [-4.596, -1.515, -10.302], [-1.552, -6.164, -9.301], [-7.724, -9.228, -9.291], [-4.619, -6.156, -9.27], [-4.635, -9.244, -9.259], [-1.523, -3.092, -9.261], [-7.701, -12.283, -9.25], [-1.532, -0.0, -9.247], [-4.606, -3.07, -9.239], [-6.17, -6.156, -8.191], [-6.182, -9.235, -8.182], [-3.076, -6.159, -8.183], [-3.088, -9.234, -8.176], [-6.158, -12.301, -8.164], [-3.064, -3.076, -8.163], [-3.075, -12.309, -8.156], [-6.151, -3.086, -8.162], [-6.167, -7.694, -7.096], [-3.083, -7.695, -7.088], [-6.16, -4.626, -7.082], [-3.075, -4.622, -7.085], [-3.075, -1.534, -7.08], [-6.164, -10.767, -7.079], [-6.155, -1.541, -7.077], [-3.082, -10.769, -7.077], [-4.624, -7.695, -5.998], [-4.616, -4.623, -5.993], [-7.7, -7.696, -5.994], [-4.622, -10.767, -5.99], [-1.54, -4.621, -5.989], [-4.616, -1.54, -5.988], [-1.537, -1.535, -5.987], [-7.7, -10.771, -5.987], [-7.698, -9.233, -4.9], [-1.54, -6.159, -4.901], [-1.54, -3.078, -4.902], [-4.62, -9.232, -4.901], [-4.619, -6.159, -4.903], [-4.618, -3.081, -4.903], [-4.618, 0.001, -4.9], [-1.54, 0.005, -4.901], [-6.157, -12.314, -3.81], [-6.157, -9.236, -3.81], [-6.157, -6.157, -3.81], [-3.079, -12.314, -3.81], [-3.079, -9.236, -3.81], [-3.079, -6.157, -3.81], [-3.079, -3.079, -3.81], [-6.157, -3.079, -3.81], [-6.157, -10.775, -2.721], [-6.157, -7.696, -2.721], [-6.157, -4.618, -2.721], [-3.079, -10.775, -2.721], [-3.079, -7.696, -2.721], [-3.079, -4.618, -2.721], [-3.079, -1.539, -2.721], [-6.157, -1.539, -2.721], [-1.539, -1.539, -1.633], [-4.618, -10.775, -1.633], [-4.618, -7.696, -1.633], [-4.618, -1.539, -1.633], [-7.696, -10.775, -1.633], [-7.696, -7.696, -1.633], [-1.539, -4.618, -1.633], [-4.618, -4.618, -1.633], [-1.539, 0.0, -0.544], [-4.618, -9.236, -0.544], [-4.618, -6.157, -0.544], [-4.618, 0.0, -0.544], [-7.696, -9.236, -0.544], [-1.539, -6.157, -0.544], [-1.539, -3.079, -0.544], [-4.618, -3.079, -0.544], [-6.157, -3.079, 0.544], [-3.079, -12.314, 0.544], [-3.079, -9.236, 0.544], [-3.079, -3.079, 0.544], [-6.157, -12.314, 0.544], [-6.157, -9.236, 0.544], [-6.157, -6.157, 0.544], [-3.079, -6.157, 0.544], [-6.157, -1.539, 1.633], [-3.079, -10.775, 1.633], [-3.079, -7.696, 1.633], [-3.079, -1.539, 1.633], [-6.157, -10.775, 1.633], [-6.157, -7.696, 1.633], [-6.157, -4.618, 1.633], [-3.079, -4.618, 1.633], [-4.618, -4.618, 2.721], [-4.618, -1.539, 2.721], [-7.696, -10.775, 2.721], [-1.539, -4.618, 2.721], [-1.539, -1.539, 2.721], [-4.618, -10.775, 2.721], [-4.618, -7.696, 2.721], [-7.696, -7.696, 2.721], [-4.618, -3.079, 3.81], [-7.696, -12.314, 3.81], [-7.696, -9.236, 3.81], [-1.539, -3.079, 3.81], [-4.618, -12.314, 3.81], [-4.618, -9.236, 3.81], [-4.618, -6.157, 3.81], [-1.539, -6.157, 3.81], [-3.08, -6.152, 4.904], [-3.084, -3.09, 4.905], [-6.159, -12.31, 4.886], [-6.148, -6.164, 4.906], [-6.159, -3.082, 4.901], [-3.086, -12.308, 4.888], [-3.08, -9.237, 4.904], [-6.151, -9.234, 4.912], [-6.188, -1.525, 5.972], [-3.113, -1.533, 5.959], [-6.141, -4.632, 5.99], [-3.065, -7.687, 5.988], [-6.152, -10.785, 5.984], [-3.099, -10.783, 5.984], [-6.117, -7.694, 6.025], [-3.079, -4.629, 6.021], [-7.706, -10.796, 7.043], [-1.591, -1.508, 7.04], [-4.65, -1.536, 7.046], [-7.689, -7.682, 7.075], [-1.506, -4.616, 7.087], [-4.553, -7.7, 7.137], [-4.632, -4.646, 7.124], [-4.629, -10.784, 7.104], [-7.689, -9.267, 8.069], [-1.555, -3.036, 8.086], [-4.662, -3.079, 8.138], [-4.688, -0.005, 8.149], [-4.557, -9.273, 8.224], [-7.634, -6.136, 8.204], [-4.715, -12.31, 8.196], [-4.548, -6.167, 8.284], [-3.088, -3.046, 9.142], [-2.974, -9.346, 9.285], [-6.209, -2.79, 9.19], [-6.174, -8.998, 9.19], [-3.206, -0.053, 9.301], [-0.079, -0.175, 9.25], [-6.124, -6.552, 9.31], [-2.97, -6.006, 9.36], [-7.222, -10.221, 10.824], [-2.164, -7.818, 10.696], [-3.377, -1.669, 10.848], [-2.888, -4.202, 10.993], [-5.988, -1.526, 11.297], [-6.79, -3.772, 11.258], [-5.161, -9.93, 11.523], [-3.324, -11.337, 11.233], [-5.119, -5.274, 11.824], [-7.464, -12.264, 11.859], [-6.589, -6.885, 11.773], [-2.948, -6.157, 11.911], [-1.815, -0.569, 11.881], [-4.454, -7.801, 12.218], [-2.763, -9.336, 12.157], [-4.444, -3.07, 12.217], [-2.02, -2.674, 12.873], [-6.699, -8.861, 12.976], [-1.248, -5.128, 13.155], [-5.898, -11.333, 13.289], [-5.15, -4.84, 14.016], [-3.598, -11.075, 13.792], [-3.491, -6.379, 14.224], [-4.983, -0.227, 14.253], [-5.038, -8.072, 14.363], [-6.489, -1.945, 14.213], [-7.425, -7.101, 14.358], [-2.768, -1.03, 14.352], [-2.803, -8.852, 14.413], [-4.312, -2.702, 14.522], [-7.315, -10.365, 14.724], [-2.628, -4.205, 14.677], [-4.994, -10.093, 15.399], [-6.559, -3.915, 15.481], [-5.71, -6.345, 15.762], [-1.055, -0.194, 15.682], [-3.434, -5.996, 16.468], [-4.973, 0.145, 16.495], [-7.963, -7.574, 16.634], [-3.332, -1.406, 16.664], [-3.313, -9.294, 16.74], [-4.838, -3.124, 16.826], [-5.721, -8.372, 16.817], [-1.078, -2.154, 16.842], [-7.255, -10.035, 16.994], [-2.595, -3.858, 16.998], [-5.573, -11.571, 17.18], [-7.105, -5.416, 17.236], [-3.34, -11.266, 17.925], [-4.814, -5.089, 18.011], [-4.012, -7.556, 18.153], [-5.53, -1.378, 18.209], [-7.918, -7.225, 18.924], [-3.267, -1.052, 18.997], [-6.269, -8.79, 19.051], [-1.546, -2.564, 19.145], [-7.76, -10.513, 19.298], [-3.072, -4.257, 19.32], [-4.036, -9.531, 19.365], [-5.529, -3.333, 19.452], [-5.491, -11.227, 19.474], [-7.045, -5.087, 19.5], [-0.686, -0.388, 19.752], [-5.444, -6.692, 19.676]]}}, {"contact_face": "(101)", "contact_strains_percent": [5.4, -5.2], "area_angstrom2": 75.8, "formula": "C72Ni49Si127", "electron_barrier_eV": 0.51, "hole_barrier_eV": 1.72, "interface_energy_J_per_m2": 1.79, "k_mesh": [4, 4, 1], "largest_force_eV_per_angstrom": 0.113, "relaxation_settled": true, "thickest_mixed_layer_angstrom": 0.0, "contact_atoms": 96, "contact_atoms_over_3.6_angstrom_from_the_semiconductors": 69, "structure_from_the_learned_potential": {"lattice_angstrom": [[-6.157, 6.157, 0.0], [-3.079, -9.236, 0.0], [-4.073, -1.095, 36.923]], "species": ["Ni", "Ni", "Ni", "Ni", "Ni", "Ni", "Si", "Si", "Si", "Si", "Si", "Si", "Si", "Si", "Si", "Si", "Si", "Ni", "Si", "Ni", "Ni", "Ni", "Ni", "Ni", "Si", "Si", "Si", "Si", "Si", "Si", "Si", "Si", "C", "C", "C", "C", "C", "C", "C", "C", "Si", "Si", "Si", "Si", "Si", "Si", "Si", "Si", "C", "C", "C", "C", "C", "C", "C", "C", "Si", "Si", "Si", "Si", "Si", "Si", "Si", "Si", "C", "C", "C", "C", "C", "C", "C", "C", "Si", "Si", "Si", "Si", "Si", "Si", "Si", "Si", "C", "C", "C", "C", "C", "C", "C", "C", "Si", "Si", "Si", "Si", "Si", "Si", "Si", "Si", "C", "C", "C", "C", "C", "C", "C", "C", "Si", "Si", "Si", "Si", "Si", "Si", "Si", "Si", "C", "C", "C", "C", "C", "C", "C", "C", "Si", "Si", "Si", "Si", "Si", "Si", "Si", "Si", "C", "C", "C", "C", "C", "C", "C", "C", "Si", "Si", "Si", "Si", "Si", "Si", "Si", "Si", "C", "C", "C", "C", "C", "C", "C", "C", "Si", "Si", "Si", "Si", "Si", "Si", "Si", "Si", "C", "C", "C", "C", "C", "C", "C", "C", "Si", "Si", "Si", "Si", "Si", "Si", "Si", "Si", "Ni", "Ni", "Ni", "Ni", "Ni", "Ni", "Si", "Si", "Ni", "Si", "Si", "Si", "Si", "Si", "Si", "Si", "Si", "Si", "Ni", "Ni", "Ni", "Ni", "Ni", "Ni", "Ni", "Ni", "Ni", "Ni", "Ni", "Ni", "Si", "Si", "Si", "Si", "Si", "Si", "Si", "Si", "Si", "Si", "Si", "Si", "Ni", "Ni", "Ni", "Ni", "Ni", "Ni", "Ni", "Ni", "Ni", "Ni", "Ni", "Ni", "Si", "Si", "Si", "Si", "Si", "Si", "Si", "Si", "Si", "Si", "Si", "Si", "Ni", "Ni", "Ni", "Ni", "Ni", "Ni"], "cartesian_positions_angstrom": [[-2.097, -1.224, -14.574], [-3.124, -4.225, -14.565], [-4.131, -7.228, -14.481], [-6.161, -1.132, -14.533], [-5.024, 1.867, -14.523], [-7.2, -4.197, -14.498], [-7.151, 1.027, -14.453], [-6.134, 4.014, -14.416], [-8.23, -2.037, -14.275], [-5.203, -3.313, -13.838], [-3.095, 2.956, -13.734], [-4.13, -0.234, -13.703], [-1.798, 0.322, -12.845], [-3.086, -2.571, -12.811], [-3.931, -5.54, -12.699], [-7.114, -0.54, -12.473], [-8.335, -3.825, -12.424], [-1.895, -4.544, -12.389], [-5.892, 2.278, -12.396], [-1.002, -1.932, -12.368], [-5.16, -1.688, -12.304], [-6.098, -4.584, -12.193], [-3.74, 1.419, -12.177], [-3.03, -7.746, -12.167], [-1.616, 1.501, -10.497], [-7.824, -1.521, -10.368], [-4.814, -4.631, -10.365], [-7.412, -4.592, -10.32], [-1.865, -1.565, -10.312], [-4.279, -1.532, -10.285], [-7.394, 1.561, -10.268], [-4.87, 1.562, -10.233], [-4.644, -6.187, -9.33], [-1.558, 0.02, -9.299], [-7.664, -3.047, -9.285], [-4.582, -3.106, -9.266], [-7.696, -0.015, -9.259], [-4.632, 3.133, -9.241], [-1.538, -3.074, -9.214], [-4.628, -0.008, -9.215], [-0.011, 0.01, -8.21], [-3.1, -6.163, -8.204], [-6.13, -3.062, -8.176], [-3.079, 3.078, -8.176], [-3.074, 0.02, -8.162], [-3.07, -3.107, -8.153], [-6.164, 3.12, -8.153], [-6.161, -0.019, -8.152], [-3.085, -7.695, -7.106], [-6.152, -4.611, -7.094], [-6.157, 1.548, -7.088], [-3.077, -1.54, -7.085], [-6.16, 4.652, -7.081], [-3.086, -4.643, -7.081], [-3.077, 1.551, -7.076], [-6.153, -1.545, -7.067], [-7.695, -4.607, -5.994], [-7.702, -1.542, -5.994], [-7.698, 1.534, -5.992], [-4.616, -7.692, -5.991], [-1.541, -1.531, -5.988], [-4.62, 1.545, -5.988], [-4.619, -4.621, -5.988], [-4.611, -1.539, -5.983], [-4.616, -3.081, -4.9], [-4.617, 0.003, -4.901], [-4.619, 3.086, -4.904], [-7.697, -0.003, -4.903], [-1.54, -3.078, -4.906], [-1.54, 0.005, -4.9], [-4.618, -6.157, -4.9], [-7.698, -3.075, -4.902], [-3.079, -6.157, -3.81], [-3.079, -3.079, -3.81], [-3.079, 0.0, -3.81], [-6.157, -3.079, -3.81], [-6.157, 0.0, -3.81], [-6.157, 3.079, -3.81], [0.0, 0.0, -3.81], [-6.157, -6.157, -3.81], [-3.079, -4.618, -2.721], [-3.079, -1.539, -2.721], [-3.079, 1.539, -2.721], [-6.157, -1.539, -2.721], [-6.157, 1.539, -2.721], [-6.157, 4.618, -2.721], [-3.079, -7.696, -2.721], [-6.157, -4.618, -2.721], [-7.696, -1.539, -1.633], [-1.539, -4.618, -1.633], [-1.539, -1.539, -1.633], [-4.618, -4.618, -1.633], [-4.618, -1.539, -1.633], [-4.618, 1.539, -1.633], [-7.696, -4.618, -1.633], [-1.539, 1.539, -1.633], [-7.696, 0.0, -0.544], [-1.539, -3.079, -0.544], [-1.539, 0.0, -0.544], [-4.618, -3.079, -0.544], [-4.618, 0.0, -0.544], [-4.618, 3.079, -0.544], [-7.696, -3.079, -0.544], [-4.618, -6.157, -0.544], [-6.157, -3.079, 0.544], [-6.157, 0.0, 0.544], [-6.157, 3.079, 0.544], [-3.079, -6.157, 0.544], [-3.079, -3.079, 0.544], [-3.079, 0.0, 0.544], [-6.157, -6.157, 0.544], [0.0, 0.0, 0.544], [-6.157, -1.539, 1.633], [-6.157, 1.539, 1.633], [-6.157, 4.618, 1.633], [-3.079, -4.618, 1.633], [-3.079, -1.539, 1.633], [-3.079, 1.539, 1.633], [-6.157, -4.618, 1.633], [-3.079, -7.696, 1.633], [-4.618, -4.618, 2.721], [-4.618, -1.539, 2.721], [-4.618, 1.539, 2.721], [-7.696, -1.539, 2.721], [-1.539, -4.618, 2.721], [-1.539, -1.539, 2.721], [-1.539, 1.539, 2.721], [-7.696, -4.618, 2.721], [-4.618, -3.079, 3.81], [-4.618, 0.0, 3.81], [-4.618, 3.079, 3.81], [-7.696, 0.0, 3.81], [-1.539, -3.079, 3.81], [-1.539, 0.0, 3.81], [-4.618, -6.157, 3.81], [-7.696, -3.079, 3.81], [-3.079, -6.159, 4.892], [-3.074, -3.075, 4.898], [-3.076, -0.004, 4.901], [-6.158, -3.083, 4.896], [-6.155, -0.003, 4.896], [-6.158, 3.084, 4.901], [-0.002, -0.009, 4.898], [-3.081, 3.072, 4.896], [-3.074, -7.705, 5.975], [-6.176, -4.626, 5.986], [-3.082, -4.614, 5.983], [-6.142, -1.543, 5.987], [-6.152, 1.543, 5.988], [-3.078, 1.532, 5.995], [-3.059, -1.539, 6.008], [-6.174, 4.617, 6.014], [-4.635, -4.62, 7.056], [-7.694, -1.56, 7.054], [-1.538, -4.609, 7.058], [-4.599, -1.554, 7.079], [-1.526, 1.526, 7.065], [-4.619, 1.535, 7.083], [-4.633, 4.616, 7.093], [-1.539, -1.525, 7.14], [-7.686, 0.006, 8.106], [-4.612, -6.171, 8.12], [-4.636, -3.092, 8.152], [-7.702, -3.083, 8.159], [-4.595, -0.018, 8.18], [-4.643, 3.069, 8.185], [-1.559, -3.096, 8.217], [-1.523, 0.037, 8.236], [-6.171, -0.146, 9.184], [-3.069, -6.095, 9.184], [-3.133, -3.28, 9.248], [-3.05, 3.024, 9.235], [-6.175, -3.02, 9.3], [-3.077, 0.203, 9.305], [-6.18, 3.027, 9.331], [-9.186, -2.99, 9.365], [-5.621, -4.668, 10.916], [-2.575, -7.354, 10.937], [-6.157, -1.438, 10.981], [-3.151, -4.708, 10.978], [-6.542, 4.532, 10.984], [-3.37, 1.657, 11.051], [-5.583, 0.965, 11.181], [-4.551, 3.619, 11.278], [-7.627, -3.336, 11.263], [-4.212, -2.703, 11.395], [-2.445, -0.691, 11.495], [-4.505, -6.562, 11.738], [-1.533, -3.11, 12.328], [-0.242, 0.209, 12.457], [-2.011, -5.827, 12.518], [-5.433, -0.909, 13.09], [-6.453, -3.942, 13.077], [-4.242, 2.125, 13.241], [-7.498, -1.793, 13.267], [-6.373, 1.378, 13.32], [-2.252, 1.01, 13.215], [-5.454, 4.174, 13.29], [-4.326, -4.737, 13.225], [-3.346, -1.862, 13.313], [-6.416, -5.581, 14.75], [-4.377, 0.333, 14.723], [-5.423, -2.663, 14.731], [-3.338, -8.814, 14.738], [-1.288, -2.717, 14.717], [-2.266, -5.705, 14.755], [-4.367, -6.621, 14.759], [-2.278, -0.58, 14.942], [-3.341, -3.593, 14.967], [-7.505, -1.729, 15.49], [-5.47, 4.441, 15.526], [-6.421, 1.313, 15.56], [-4.169, 2.08, 16.298], [-5.239, -1.04, 16.368], [-6.286, -4.019, 16.378], [-1.187, 0.866, 16.858], [-2.178, -2.266, 16.888], [-3.216, -5.32, 16.889], [-5.277, -6.244, 17.017], [-3.226, -0.12, 17.047], [-4.257, -3.184, 17.086], [-8.35, -3.122, 17.123], [-6.26, 2.976, 17.122], [-7.304, -0.112, 17.128], [-3.203, -7.079, 18.525], [-1.136, -0.928, 18.527], [-2.164, -4.001, 18.552], [-6.244, -3.955, 18.614], [-4.182, 2.143, 18.579], [-5.218, -0.906, 18.626], [-7.284, -1.831, 18.802], [-5.207, 4.299, 18.737], [-6.252, 1.218, 18.78], [-4.242, -3.067, 19.345], [-5.277, -6.176, 19.292], [-3.201, -0.019, 19.302], [-0.945, 0.721, 20.136], [-2.004, -2.34, 20.156], [-3.012, -5.431, 20.142], [-7.2, -3.588, 20.727], [-5.103, 2.558, 20.726], [-6.136, -0.478, 20.814], [-8.206, -1.419, 20.932], [-6.166, 4.678, 20.857], [-7.173, 1.656, 20.919], [-5.106, -4.527, 20.898], [-3.036, 1.605, 20.919], [-4.054, -1.4, 20.953]]}, "structure_relaxed_in_r2scan": {"lattice_angstrom": [[-6.157, 6.157, 0.0], [-3.079, -9.236, 0.0], [-3.996, -1.131, 36.919]], "species": ["Ni", "Ni", "Ni", "Ni", "Ni", "Ni", "Si", "Si", "Si", "Si", "Si", "Si", "Si", "Si", "Si", "Si", "Si", "Ni", "Si", "Ni", "Ni", "Ni", "Ni", "Ni", "Si", "Si", "Si", "Si", "Si", "Si", "Si", "Si", "C", "C", "C", "C", "C", "C", "C", "C", "Si", "Si", "Si", "Si", "Si", "Si", "Si", "Si", "C", "C", "C", "C", "C", "C", "C", "C", "Si", "Si", "Si", "Si", "Si", "Si", "Si", "Si", "C", "C", "C", "C", "C", "C", "C", "C", "Si", "Si", "Si", "Si", "Si", "Si", "Si", "Si", "C", "C", "C", "C", "C", "C", "C", "C", "Si", "Si", "Si", "Si", "Si", "Si", "Si", "Si", "C", "C", "C", "C", "C", "C", "C", "C", "Si", "Si", "Si", "Si", "Si", "Si", "Si", "Si", "C", "C", "C", "C", "C", "C", "C", "C", "Si", "Si", "Si", "Si", "Si", "Si", "Si", "Si", "C", "C", "C", "C", "C", "C", "C", "C", "Si", "Si", "Si", "Si", "Si", "Si", "Si", "Si", "C", "C", "C", "C", "C", "C", "C", "C", "Si", "Si", "Si", "Si", "Si", "Si", "Si", "Si", "C", "C", "C", "C", "C", "C", "C", "C", "Si", "Si", "Si", "Si", "Si", "Si", "Si", "Si", "Ni", "Ni", "Ni", "Ni", "Ni", "Ni", "Si", "Si", "Ni", "Si", "Si", "Si", "Si", "Si", "Si", "Si", "Si", "Si", "Ni", "Ni", "Ni", "Ni", "Ni", "Ni", "Ni", "Ni", "Ni", "Ni", "Ni", "Ni", "Si", "Si", "Si", "Si", "Si", "Si", "Si", "Si", "Si", "Si", "Si", "Si", "Ni", "Ni", "Ni", "Ni", "Ni", "Ni", "Ni", "Ni", "Ni", "Ni", "Ni", "Ni", "Si", "Si", "Si", "Si", "Si", "Si", "Si", "Si", "Si", "Si", "Si", "Si", "Ni", "Ni", "Ni", "Ni", "Ni", "Ni"], "cartesian_positions_angstrom": [[-2.112, -1.172, -14.58], [-3.159, -4.217, -14.542], [-4.12, -7.244, -14.498], [-6.189, -1.157, -14.54], [-5.049, 1.897, -14.548], [-7.226, -4.182, -14.52], [-7.164, 1.027, -14.465], [-6.154, 4.035, -14.407], [-8.239, -2.071, -14.271], [-5.252, -3.321, -13.744], [-3.071, 2.898, -13.771], [-4.131, -0.192, -13.702], [-1.797, 0.361, -12.827], [-3.099, -2.531, -12.829], [-3.92, -5.571, -12.672], [-7.138, -0.544, -12.485], [-8.318, -3.854, -12.398], [-1.902, -4.534, -12.396], [-5.906, 2.298, -12.403], [-1.018, -1.915, -12.376], [-5.148, -1.592, -12.308], [-6.088, -4.744, -12.2], [-3.751, 1.465, -12.181], [-3.014, -7.766, -12.159], [-1.599, 1.5, -10.483], [-7.801, -1.537, -10.363], [-4.845, -4.636, -10.339], [-7.41, -4.602, -10.307], [-1.852, -1.561, -10.304], [-4.278, -1.538, -10.272], [-7.402, 1.557, -10.264], [-4.857, 1.549, -10.232], [-4.637, -6.196, -9.317], [-1.552, 0.022, -9.289], [-7.657, -3.049, -9.274], [-4.592, -3.111, -9.256], [-7.684, -0.026, -9.259], [-4.629, 3.119, -9.23], [-1.538, -3.079, -9.208], [-4.627, -0.01, -9.2], [-0.009, 0.008, -8.208], [-3.093, -6.169, -8.202], [-6.13, -3.063, -8.164], [-3.075, 3.069, -8.17], [-3.07, 0.018, -8.16], [-3.07, -3.114, -8.154], [-6.164, 3.118, -8.15], [-6.156, -0.027, -8.142], [-3.079, -7.698, -7.099], [-6.151, -4.617, -7.087], [-6.158, 1.544, -7.082], [-3.077, -1.544, -7.083], [-6.157, 4.648, -7.077], [-3.086, -4.647, -7.078], [-3.075, 1.546, -7.065], [-6.149, -1.549, -7.054], [-7.693, -4.61, -5.993], [-7.701, -1.544, -5.991], [-7.697, 1.532, -5.993], [-4.612, -7.695, -5.99], [-1.54, -1.532, -5.991], [-4.621, 1.542, -5.987], [-4.619, -4.624, -5.987], [-4.608, -1.54, -5.981], [-4.615, -3.082, -4.897], [-4.616, 0.002, -4.896], [-4.62, 3.084, -4.902], [-7.696, -0.004, -4.899], [-1.54, -3.079, -4.904], [-1.54, 0.002, -4.898], [-4.617, -6.16, -4.896], [-7.697, -3.078, -4.897], [-3.079, -6.157, -3.81], [-3.079, -3.079, -3.81], [-3.079, 0.0, -3.81], [-6.157, -3.079, -3.81], [-6.157, 0.0, -3.81], [-6.157, 3.079, -3.81], [0.0, 0.0, -3.81], [-6.157, -6.157, -3.81], [-3.079, -4.618, -2.721], [-3.079, -1.539, -2.721], [-3.079, 1.539, -2.721], [-6.157, -1.539, -2.721], [-6.157, 1.539, -2.721], [-6.157, 4.618, -2.721], [-3.079, -7.696, -2.721], [-6.157, -4.618, -2.721], [-7.696, -1.539, -1.633], [-1.539, -4.618, -1.633], [-1.539, -1.539, -1.633], [-4.618, -4.618, -1.633], [-4.618, -1.539, -1.633], [-4.618, 1.539, -1.633], [-7.696, -4.618, -1.633], [-1.539, 1.539, -1.633], [-7.696, 0.0, -0.544], [-1.539, -3.079, -0.544], [-1.539, 0.0, -0.544], [-4.618, -3.079, -0.544], [-4.618, 0.0, -0.544], [-4.618, 3.079, -0.544], [-7.696, -3.079, -0.544], [-4.618, -6.157, -0.544], [-6.157, -3.079, 0.544], [-6.157, 0.0, 0.544], [-6.157, 3.079, 0.544], [-3.079, -6.157, 0.544], [-3.079, -3.079, 0.544], [-3.079, 0.0, 0.544], [-6.157, -6.157, 0.544], [0.0, 0.0, 0.544], [-6.157, -1.539, 1.633], [-6.157, 1.539, 1.633], [-6.157, 4.618, 1.633], [-3.079, -4.618, 1.633], [-3.079, -1.539, 1.633], [-3.079, 1.539, 1.633], [-6.157, -4.618, 1.633], [-3.079, -7.696, 1.633], [-4.618, -4.618, 2.721], [-4.618, -1.539, 2.721], [-4.618, 1.539, 2.721], [-7.696, -1.539, 2.721], [-1.539, -4.618, 2.721], [-1.539, -1.539, 2.721], [-1.539, 1.539, 2.721], [-7.696, -4.618, 2.721], [-4.618, -3.079, 3.81], [-4.618, 0.0, 3.81], [-4.618, 3.079, 3.81], [-7.696, 0.0, 3.81], [-1.539, -3.079, 3.81], [-1.539, 0.0, 3.81], [-4.618, -6.157, 3.81], [-7.696, -3.079, 3.81], [-3.08, -6.158, 4.894], [-3.076, -3.073, 4.901], [-3.078, -0.002, 4.903], [-6.159, -3.081, 4.899], [-6.156, -0.001, 4.9], [-6.159, 3.087, 4.903], [-0.003, -0.008, 4.9], [-3.084, 3.076, 4.898], [-3.078, -7.704, 5.972], [-6.181, -4.625, 5.983], [-3.086, -4.614, 5.98], [-6.147, -1.541, 5.989], [-6.153, 1.548, 5.985], [-3.086, 1.536, 5.988], [-3.064, -1.536, 6.006], [-6.176, 4.618, 6.012], [-4.644, -4.618, 7.056], [-7.7, -1.557, 7.059], [-1.539, -4.61, 7.054], [-4.602, -1.55, 7.084], [-1.534, 1.532, 7.059], [-4.623, 1.542, 7.086], [-4.637, 4.62, 7.096], [-1.544, -1.521, 7.14], [-7.693, 0.009, 8.104], [-4.613, -6.168, 8.109], [-4.645, -3.091, 8.15], [-7.709, -3.08, 8.162], [-4.603, -0.009, 8.182], [-4.641, 3.074, 8.194], [-1.564, -3.101, 8.21], [-1.534, 0.047, 8.223], [-6.185, -0.152, 9.185], [-3.078, -6.075, 9.181], [-3.136, -3.312, 9.247], [-3.038, 3.031, 9.229], [-6.186, -3.016, 9.294], [-3.084, 0.22, 9.295], [-6.194, 3.051, 9.321], [-9.203, -2.988, 9.354], [-5.639, -4.639, 10.913], [-2.588, -7.35, 10.938], [-6.158, -1.427, 10.997], [-3.19, -4.712, 11.011], [-6.524, 4.542, 10.971], [-3.39, 1.67, 11.033], [-5.606, 0.962, 11.185], [-4.54, 3.649, 11.301], [-7.636, -3.304, 11.27], [-4.178, -2.654, 11.361], [-2.444, -0.727, 11.46], [-4.534, -6.55, 11.741], [-1.521, -3.086, 12.314], [-0.258, 0.212, 12.441], [-1.977, -5.814, 12.491], [-5.451, -0.883, 13.089], [-6.491, -3.909, 13.102], [-4.243, 2.122, 13.216], [-7.527, -1.779, 13.273], [-6.376, 1.39, 13.34], [-2.262, 0.977, 13.195], [-5.453, 4.198, 13.297], [-4.374, -4.719, 13.217], [-3.359, -1.856, 13.319], [-6.398, -5.58, 14.75], [-4.386, 0.344, 14.73], [-5.41, -2.641, 14.724], [-3.34, -8.856, 14.721], [-1.29, -2.711, 14.725], [-2.258, -5.717, 14.737], [-4.363, -6.653, 14.735], [-2.286, -0.593, 14.937], [-3.335, -3.609, 14.954], [-7.51, -1.738, 15.497], [-5.448, 4.42, 15.525], [-6.428, 1.32, 15.572], [-4.144, 2.092, 16.288], [-5.229, -1.038, 16.368], [-6.279, -4.011, 16.372], [-1.167, 0.873, 16.836], [-2.174, -2.257, 16.897], [-3.202, -5.335, 16.857], [-5.244, -6.262, 17.033], [-3.215, -0.095, 17.044], [-4.24, -3.207, 17.088], [-8.34, -3.139, 17.134], [-6.247, 2.983, 17.121], [-7.287, -0.113, 17.138], [-3.182, -7.074, 18.518], [-1.111, -0.908, 18.515], [-2.154, -4.026, 18.54], [-6.229, -3.959, 18.613], [-4.159, 2.145, 18.568], [-5.208, -0.933, 18.617], [-7.272, -1.854, 18.803], [-5.192, 4.296, 18.762], [-6.219, 1.213, 18.769], [-4.217, -3.084, 19.346], [-5.258, -6.186, 19.311], [-3.186, -0.03, 19.296], [-0.915, 0.727, 20.129], [-1.956, -2.336, 20.122], [-2.981, -5.441, 20.138], [-7.169, -3.588, 20.744], [-5.065, 2.559, 20.728], [-6.104, -0.475, 20.797], [-8.171, -1.424, 20.946], [-6.13, 4.679, 20.908], [-7.127, 1.66, 20.898], [-5.076, -4.525, 20.911], [-3.004, 1.58, 20.927], [-4.024, -1.407, 20.933]]}}, {"contact_face": "(111)", "contact_strains_percent": [5.2, -5.3], "area_angstrom2": 75.8, "formula": "C72Ni44Si120", "electron_barrier_eV": 0.41, "hole_barrier_eV": 1.81, "interface_energy_J_per_m2": 1.94, "rough_electron_barriers_at_the_semiconductors_upper_and_lower_faces_from_the_field_in_its_middle_eV": [0.3, 0.53], "k_mesh": [4, 2, 1], "largest_force_eV_per_angstrom": 0.022, "relaxation_settled": true, "thickest_mixed_layer_angstrom": 0.0, "contact_atoms": 84, "contact_atoms_over_3.6_angstrom_from_the_semiconductors": 53, "structure_from_the_learned_potential": {"lattice_angstrom": [[-6.157, 0.0, 0.0], [-3.079, -12.314, 0.0], [4.607, 6.309, 34.658]], "species": ["Ni", "Ni", "Ni", "Ni", "Si", "Si", "Si", "Si", "Ni", "Ni", "Si", "Ni", "Si", "Ni", "Si", "Si", "Ni", "Ni", "Ni", "Si", "Si", "Si", "Si", "Si", "Si", "Si", "Si", "C", "C", "C", "C", "C", "C", "C", "C", "Si", "Si", "Si", "Si", "Si", "Si", "Si", "Si", "C", "C", "C", "C", "C", "C", "C", "C", "Si", "Si", "Si", "Si", "Si", "Si", "Si", "Si", "C", "C", "C", "C", "C", "C", "C", "C", "Si", "Si", "Si", "Si", "Si", "Si", "Si", "Si", "C", "C", "C", "C", "C", "C", "C", "C", "Si", "Si", "Si", "Si", "Si", "Si", "Si", "Si", "C", "C", "C", "C", "C", "C", "C", "C", "Si", "Si", "Si", "Si", "Si", "Si", "Si", "Si", "C", "C", "C", "C", "C", "C", "C", "C", "Si", "Si", "Si", "Si", "Si", "Si", "Si", "Si", "C", "C", "C", "C", "C", "C", "C", "C", "Si", "Si", "Si", "Si", "Si", "Si", "Si", "Si", "C", "C", "C", "C", "C", "C", "C", "C", "Si", "Si", "Si", "Si", "Si", "Si", "Si", "Si", "C", "C", "C", "C", "C", "C", "C", "C", "Si", "Si", "Si", "Si", "Si", "Si", "Si", "Si", "Ni", "Ni", "Ni", "Ni", "Ni", "Ni", "Ni", "Si", "Si", "Ni", "Si", "Si", "Si", "Si", "Si", "Si", "Ni", "Ni", "Ni", "Ni", "Ni", "Si", "Si", "Ni", "Ni", "Si", "Si", "Si", "Si", "Ni", "Ni", "Si", "Si", "Ni", "Ni", "Ni", "Ni", "Si", "Si", "Ni", "Ni", "Si", "Si", "Si", "Si", "Ni", "Ni", "Si", "Si", "Ni", "Ni", "Ni", "Ni", "Si", "Si", "Ni", "Ni", "Si", "Si", "Si", "Si", "Ni", "Ni", "Si", "Si"], "cartesian_positions_angstrom": [[-5.503, -3.398, -14.139], [-3.223, -9.709, -14.113], [-6.871, -9.712, -13.936], [-1.783, -3.657, -13.894], [-3.697, -12.248, -13.305], [-1.862, -6.113, -13.23], [-4.918, -5.381, -13.011], [-3.686, -3.034, -12.852], [-2.438, -1.11, -12.791], [-3.857, -7.325, -12.898], [-4.944, -9.481, -12.667], [-4.891, -1.149, -12.598], [-6.662, -11.457, -12.434], [-6.24, -7.482, -12.38], [-8.278, -8.566, -12.328], [-0.581, -2.384, -12.25], [-6.67, -4.653, -12.005], [-2.763, -10.734, -12.002], [-3.049, -4.855, -11.855], [-4.843, -7.66, -10.455], [-4.434, -10.725, -10.441], [-4.771, -4.593, -10.418], [-4.34, -1.521, -10.37], [-1.899, -1.557, -10.34], [-7.392, -7.726, -10.295], [-7.675, -10.783, -10.248], [-1.629, -4.6, -10.179], [-4.609, -12.289, -9.344], [-4.556, -9.199, -9.33], [-4.659, -6.148, -9.313], [-4.684, -3.062, -9.293], [-4.593, -0.013, -9.231], [-1.562, -6.198, -9.22], [-7.585, -9.244, -9.206], [-1.617, -3.053, -9.178], [-6.159, -0.006, -8.205], [-3.035, -9.218, -8.197], [-3.124, -6.177, -8.189], [-6.196, -3.047, -8.177], [-6.129, -12.3, -8.171], [-6.16, -6.157, -8.156], [-6.067, -9.235, -8.15], [-3.156, -3.081, -8.145], [-3.065, -10.77, -7.113], [-6.174, -4.604, -7.09], [-3.117, -4.636, -7.086], [-3.08, -7.7, -7.086], [-6.175, -1.521, -7.084], [-6.115, -10.774, -7.074], [-3.094, -1.528, -7.078], [-6.129, -7.695, -7.071], [-7.682, -10.77, -6.002], [-1.559, -4.619, -5.999], [-7.688, -7.695, -5.995], [-4.631, -1.524, -5.989], [-4.59, -10.776, -5.985], [-1.55, -1.538, -5.988], [-4.639, -4.618, -5.984], [-4.605, -7.698, -5.975], [-7.695, -9.234, -4.908], [-1.541, -6.156, -4.906], [-1.545, -3.081, -4.905], [-4.611, -9.238, -4.895], [-4.619, -6.156, -4.895], [-4.623, -3.072, -4.904], [-4.619, 0.011, -4.903], [-1.536, 0.0, -4.899], [-6.157, -12.314, -3.81], [-6.157, -9.236, -3.81], [-6.157, -6.157, -3.81], [-3.079, -12.314, -3.81], [-3.079, -9.236, -3.81], [-3.079, -6.157, -3.81], [-3.079, -3.079, -3.81], [-6.157, -3.079, -3.81], [-6.157, -10.775, -2.721], [-6.157, -7.696, -2.721], [-6.157, -4.618, -2.721], [-3.079, -10.775, -2.721], [-3.079, -7.696, -2.721], [-3.079, -4.618, -2.721], [-3.079, -1.539, -2.721], [-6.157, -1.539, -2.721], [-1.539, -1.539, -1.633], [-4.618, -10.775, -1.633], [-4.618, -7.696, -1.633], [-4.618, -1.539, -1.633], [-7.696, -10.775, -1.633], [-7.696, -7.696, -1.633], [-1.539, -4.618, -1.633], [-4.618, -4.618, -1.633], [-1.539, 0.0, -0.544], [-4.618, -9.236, -0.544], [-4.618, -6.157, -0.544], [-4.618, 0.0, -0.544], [-7.696, -9.236, -0.544], [-1.539, -6.157, -0.544], [-1.539, -3.079, -0.544], [-4.618, -3.079, -0.544], [-6.157, -3.079, 0.544], [-3.079, -12.314, 0.544], [-3.079, -9.236, 0.544], [-3.079, -3.079, 0.544], [-6.157, -12.314, 0.544], [-6.157, -9.236, 0.544], [-6.157, -6.157, 0.544], [-3.079, -6.157, 0.544], [-6.157, -1.539, 1.633], [-3.079, -10.775, 1.633], [-3.079, -7.696, 1.633], [-3.079, -1.539, 1.633], [-6.157, -10.775, 1.633], [-6.157, -7.696, 1.633], [-6.157, -4.618, 1.633], [-3.079, -4.618, 1.633], [-4.618, -4.618, 2.721], [-4.618, -1.539, 2.721], [-7.696, -10.775, 2.721], [-1.539, -4.618, 2.721], [-1.539, -1.539, 2.721], [-4.618, -10.775, 2.721], [-4.618, -7.696, 2.721], [-7.696, -7.696, 2.721], [-4.618, -3.079, 3.81], [-7.696, -12.314, 3.81], [-7.696, -9.236, 3.81], [-1.539, -3.079, 3.81], [-4.618, -12.314, 3.81], [-4.618, -9.236, 3.81], [-4.618, -6.157, 3.81], [-1.539, -6.157, 3.81], [-3.083, -6.164, 4.899], [-3.079, -3.077, 4.887], [-6.154, -12.309, 4.895], [-6.154, -6.169, 4.895], [-6.158, -3.083, 4.882], [-3.079, -12.309, 4.888], [-3.079, -9.237, 4.907], [-6.153, -9.24, 4.91], [-6.161, -1.538, 5.949], [-6.164, -4.634, 5.97], [-3.074, -1.535, 5.969], [-3.091, -4.624, 5.977], [-3.071, -10.771, 6.005], [-3.09, -7.7, 6.025], [-6.144, -10.773, 6.019], [-6.144, -7.7, 6.026], [-4.631, -1.543, 7.023], [-1.548, -4.606, 7.038], [-1.525, -1.534, 7.041], [-4.634, -4.618, 7.055], [-7.695, -7.692, 7.08], [-7.691, -10.802, 7.097], [-4.595, -10.788, 7.114], [-4.617, -7.705, 7.154], [-1.542, -3.075, 8.093], [-4.666, -3.064, 8.098], [-4.622, -0.054, 8.142], [-1.559, -6.113, 8.187], [-7.685, -9.244, 8.196], [-1.495, -0.026, 8.178], [-4.621, -6.145, 8.216], [-4.59, -9.251, 8.273], [-3.104, -3.068, 9.125], [-3.066, -0.15, 9.213], [-6.195, -3.06, 9.236], [-6.157, -5.853, 9.26], [-6.148, -9.492, 9.307], [-3.107, -5.898, 9.303], [-6.113, -0.059, 9.33], [-3.045, -9.365, 9.381], [-7.581, -7.664, 9.675], [-2.963, -1.768, 10.906], [-6.172, -11.021, 10.923], [-3.402, -4.343, 10.945], [-8.64, -10.815, 10.966], [-6.145, -4.399, 11.002], [-6.49, -1.694, 11.158], [-4.642, -0.443, 11.592], [-6.629, -6.705, 11.528], [-2.69, -8.431, 11.636], [-3.387, -6.352, 11.856], [-4.318, -10.072, 11.957], [-1.71, -3.285, 12.084], [-1.951, -0.186, 12.179], [-6.847, -9.286, 12.159], [-4.726, -2.977, 12.181], [-4.982, -7.951, 12.404], [-5.138, -5.385, 13.013], [-1.594, -5.382, 13.052], [-6.881, -11.5, 13.269], [-3.184, -11.847, 13.279], [-8.144, -7.791, 13.844], [-6.454, -1.822, 13.838], [-3.77, -9.181, 14.219], [-2.132, -3.099, 14.336], [-4.967, -7.179, 14.481], [-3.361, -1.165, 14.381], [-4.98, -11.188, 14.538], [-3.373, -5.096, 14.48], [-6.279, -9.206, 14.482], [-4.633, -3.124, 14.486], [-8.148, -10.502, 14.85], [-6.466, -4.452, 14.756], [-5.27, -0.558, 15.418], [-6.922, -6.712, 15.462], [-3.18, -6.965, 15.853], [-1.569, -0.882, 15.756], [-3.489, -9.289, 16.505], [-1.885, -3.149, 16.577], [-5.393, -10.496, 16.736], [-3.768, -4.35, 16.723], [-6.639, -8.6, 16.794], [-5.024, -2.423, 16.797], [-3.469, -0.338, 16.929], [-5.084, -6.44, 16.917], [-7.842, -10.712, 17.109], [-6.247, -4.507, 17.044], [-3.569, -11.902, 17.193], [-1.952, -5.759, 17.355], [-0.75, -1.881, 17.994], [-2.316, -8.065, 18.006], [-4.82, -8.316, 18.258], [-3.224, -2.219, 18.37], [-5.063, -10.627, 18.984], [-3.476, -4.514, 19.014], [-6.876, -11.915, 19.17], [-5.429, -5.726, 19.115], [-8.197, -9.958, 19.34], [-6.659, -3.795, 19.309], [-5.116, -1.563, 19.377], [-6.673, -7.794, 19.49], [-0.141, 0.31, 19.424], [-1.724, -5.875, 19.669], [-1.957, -1.035, 19.873], [-3.641, -7.106, 19.765]]}, "structure_relaxed_in_r2scan": {"lattice_angstrom": [[-6.157, 0.0, 0.0], [-3.079, -12.314, 0.0], [4.651, 6.269, 34.691]], "species": ["Ni", "Ni", "Ni", "Ni", "Si", "Si", "Si", "Si", "Ni", "Ni", "Si", "Ni", "Si", "Ni", "Si", "Si", "Ni", "Ni", "Ni", "Si", "Si", "Si", "Si", "Si", "Si", "Si", "Si", "C", "C", "C", "C", "C", "C", "C", "C", "Si", "Si", "Si", "Si", "Si", "Si", "Si", "Si", "C", "C", "C", "C", "C", "C", "C", "C", "Si", "Si", "Si", "Si", "Si", "Si", "Si", "Si", "C", "C", "C", "C", "C", "C", "C", "C", "Si", "Si", "Si", "Si", "Si", "Si", "Si", "Si", "C", "C", "C", "C", "C", "C", "C", "C", "Si", "Si", "Si", "Si", "Si", "Si", "Si", "Si", "C", "C", "C", "C", "C", "C", "C", "C", "Si", "Si", "Si", "Si", "Si", "Si", "Si", "Si", "C", "C", "C", "C", "C", "C", "C", "C", "Si", "Si", "Si", "Si", "Si", "Si", "Si", "Si", "C", "C", "C", "C", "C", "C", "C", "C", "Si", "Si", "Si", "Si", "Si", "Si", "Si", "Si", "C", "C", "C", "C", "C", "C", "C", "C", "Si", "Si", "Si", "Si", "Si", "Si", "Si", "Si", "C", "C", "C", "C", "C", "C", "C", "C", "Si", "Si", "Si", "Si", "Si", "Si", "Si", "Si", "Ni", "Ni", "Ni", "Ni", "Ni", "Ni", "Ni", "Si", "Si", "Ni", "Si", "Si", "Si", "Si", "Si", "Si", "Ni", "Ni", "Ni", "Ni", "Ni", "Si", "Si", "Ni", "Ni", "Si", "Si", "Si", "Si", "Ni", "Ni", "Si", "Si", "Ni", "Ni", "Ni", "Ni", "Si", "Si", "Ni", "Ni", "Si", "Si", "Si", "Si", "Ni", "Ni", "Si", "Si", "Ni", "Ni", "Ni", "Ni", "Si", "Si", "Ni", "Ni", "Si", "Si", "Si", "Si", "Ni", "Ni", "Si", "Si"], "cartesian_positions_angstrom": [[-5.475, -3.38, -14.167], [-3.195, -9.692, -14.136], [-6.849, -9.691, -13.947], [-1.762, -3.654, -13.907], [-3.687, -12.245, -13.323], [-1.837, -6.098, -13.238], [-4.912, -5.387, -13.016], [-3.673, -2.993, -12.886], [-2.444, -1.083, -12.847], [-3.827, -7.315, -12.922], [-4.911, -9.471, -12.676], [-4.913, -1.151, -12.6], [-6.707, -11.457, -12.451], [-6.208, -7.475, -12.382], [-8.265, -8.549, -12.338], [-0.593, -2.37, -12.219], [-6.651, -4.644, -12.025], [-2.803, -10.712, -12.009], [-3.055, -4.818, -11.906], [-4.857, -7.652, -10.433], [-4.444, -10.734, -10.425], [-4.76, -4.597, -10.422], [-4.351, -1.529, -10.36], [-1.901, -1.573, -10.317], [-7.399, -7.72, -10.297], [-7.7, -10.79, -10.258], [-1.63, -4.619, -10.206], [-4.609, -12.295, -9.329], [-4.567, -9.203, -9.325], [-4.656, -6.145, -9.304], [-4.682, -3.072, -9.287], [-4.591, -0.011, -9.233], [-1.558, -6.196, -9.22], [-7.59, -9.25, -9.219], [-1.613, -3.078, -9.181], [-6.156, -0.013, -8.201], [-3.039, -9.218, -8.199], [-3.12, -6.18, -8.189], [-6.194, -3.055, -8.179], [-6.132, -12.3, -8.166], [-6.162, -6.158, -8.153], [-6.079, -9.242, -8.152], [-3.152, -3.093, -8.146], [-3.066, -10.772, -7.111], [-6.172, -4.609, -7.082], [-3.114, -4.641, -7.078], [-3.079, -7.703, -7.085], [-6.174, -1.528, -7.082], [-6.115, -10.776, -7.067], [-3.094, -1.534, -7.078], [-6.131, -7.7, -7.07], [-7.684, -10.771, -6.003], [-1.557, -4.622, -5.997], [-7.689, -7.698, -5.996], [-4.63, -1.527, -5.991], [-4.591, -10.778, -5.984], [-1.55, -1.542, -5.99], [-4.637, -4.622, -5.984], [-4.606, -7.701, -5.978], [-7.695, -9.236, -4.905], [-1.54, -6.16, -4.903], [-1.544, -3.082, -4.902], [-4.611, -9.239, -4.894], [-4.619, -6.159, -4.893], [-4.622, -3.074, -4.902], [-4.619, 0.008, -4.902], [-1.535, -0.003, -4.897], [-6.157, -12.314, -3.81], [-6.157, -9.236, -3.81], [-6.157, -6.157, -3.81], [-3.079, -12.314, -3.81], [-3.079, -9.236, -3.81], [-3.079, -6.157, -3.81], [-3.079, -3.079, -3.81], [-6.157, -3.079, -3.81], [-6.157, -10.775, -2.721], [-6.157, -7.696, -2.721], [-6.157, -4.618, -2.721], [-3.079, -10.775, -2.721], [-3.079, -7.696, -2.721], [-3.079, -4.618, -2.721], [-3.079, -1.539, -2.721], [-6.157, -1.539, -2.721], [-1.539, -1.539, -1.633], [-4.618, -10.775, -1.633], [-4.618, -7.696, -1.633], [-4.618, -1.539, -1.633], [-7.696, -10.775, -1.633], [-7.696, -7.696, -1.633], [-1.539, -4.618, -1.633], [-4.618, -4.618, -1.633], [-1.539, 0.0, -0.544], [-4.618, -9.236, -0.544], [-4.618, -6.157, -0.544], [-4.618, 0.0, -0.544], [-7.696, -9.236, -0.544], [-1.539, -6.157, -0.544], [-1.539, -3.079, -0.544], [-4.618, -3.079, -0.544], [-6.157, -3.079, 0.544], [-3.079, -12.314, 0.544], [-3.079, -9.236, 0.544], [-3.079, -3.079, 0.544], [-6.157, -12.314, 0.544], [-6.157, -9.236, 0.544], [-6.157, -6.157, 0.544], [-3.079, -6.157, 0.544], [-6.157, -1.539, 1.633], [-3.079, -10.775, 1.633], [-3.079, -7.696, 1.633], [-3.079, -1.539, 1.633], [-6.157, -10.775, 1.633], [-6.157, -7.696, 1.633], [-6.157, -4.618, 1.633], [-3.079, -4.618, 1.633], [-4.618, -4.618, 2.721], [-4.618, -1.539, 2.721], [-7.696, -10.775, 2.721], [-1.539, -4.618, 2.721], [-1.539, -1.539, 2.721], [-4.618, -10.775, 2.721], [-4.618, -7.696, 2.721], [-7.696, -7.696, 2.721], [-4.618, -3.079, 3.81], [-7.696, -12.314, 3.81], [-7.696, -9.236, 3.81], [-1.539, -3.079, 3.81], [-4.618, -12.314, 3.81], [-4.618, -9.236, 3.81], [-4.618, -6.157, 3.81], [-1.539, -6.157, 3.81], [-3.086, -6.158, 4.9], [-3.079, -3.068, 4.89], [-6.154, -12.307, 4.902], [-6.156, -6.163, 4.898], [-6.16, -3.076, 4.886], [-3.08, -12.306, 4.895], [-3.082, -9.237, 4.912], [-6.154, -9.239, 4.915], [-6.161, -1.533, 5.952], [-6.17, -4.625, 5.969], [-3.073, -1.53, 5.973], [-3.095, -4.612, 5.973], [-3.076, -10.772, 6.013], [-3.096, -7.692, 6.014], [-6.147, -10.772, 6.023], [-6.148, -7.696, 6.018], [-4.631, -1.532, 7.036], [-1.556, -4.589, 7.042], [-1.524, -1.522, 7.055], [-4.639, -4.603, 7.055], [-7.704, -7.684, 7.065], [-7.694, -10.804, 7.111], [-4.603, -10.786, 7.134], [-4.621, -7.695, 7.15], [-1.548, -3.061, 8.102], [-4.668, -3.058, 8.106], [-4.608, -0.05, 8.162], [-1.57, -6.095, 8.159], [-7.697, -9.232, 8.181], [-1.498, -0.026, 8.198], [-4.634, -6.131, 8.201], [-4.601, -9.231, 8.27], [-3.109, -3.038, 9.138], [-3.057, -0.163, 9.27], [-6.2, -3.055, 9.24], [-6.173, -5.853, 9.249], [-6.173, -9.43, 9.302], [-3.118, -5.881, 9.286], [-6.111, -0.058, 9.341], [-3.047, -9.359, 9.357], [-7.643, -7.586, 9.605], [-3.049, -1.828, 10.971], [-6.165, -10.926, 10.917], [-3.421, -4.362, 10.936], [-8.63, -10.768, 10.96], [-6.196, -4.417, 11.006], [-6.514, -1.724, 11.17], [-4.685, -0.423, 11.584], [-6.662, -6.745, 11.509], [-2.696, -8.388, 11.62], [-3.435, -6.344, 11.859], [-4.298, -10.062, 11.962], [-1.742, -3.299, 12.09], [-1.94, -0.151, 12.031], [-6.88, -9.29, 12.19], [-4.778, -3.03, 12.18], [-5.001, -7.966, 12.431], [-5.158, -5.379, 13.025], [-1.615, -5.404, 13.049], [-6.867, -11.56, 13.276], [-3.214, -11.867, 13.298], [-8.148, -7.812, 13.867], [-6.433, -1.836, 13.83], [-3.783, -9.192, 14.252], [-2.12, -3.117, 14.349], [-4.999, -7.189, 14.495], [-3.336, -1.214, 14.36], [-5.01, -11.203, 14.527], [-3.386, -5.112, 14.451], [-6.297, -9.242, 14.484], [-4.655, -3.163, 14.524], [-8.159, -10.528, 14.827], [-6.488, -4.501, 14.769], [-5.218, -0.576, 15.424], [-6.932, -6.771, 15.528], [-3.188, -6.981, 15.85], [-1.524, -0.871, 15.713], [-3.445, -9.314, 16.527], [-1.858, -3.136, 16.581], [-5.322, -10.57, 16.774], [-3.727, -4.39, 16.714], [-6.567, -8.668, 16.811], [-4.953, -2.445, 16.815], [-3.419, -0.362, 16.914], [-5.074, -6.445, 16.924], [-7.797, -10.711, 17.108], [-6.219, -4.494, 17.068], [-3.491, -11.96, 17.199], [-1.933, -5.768, 17.353], [-0.671, -1.913, 17.99], [-2.235, -8.07, 17.998], [-4.763, -8.319, 18.245], [-3.165, -2.243, 18.39], [-4.992, -10.632, 19.027], [-3.437, -4.539, 19.03], [-6.784, -11.948, 19.151], [-5.368, -5.784, 19.116], [-8.124, -9.975, 19.349], [-6.581, -3.831, 19.336], [-5.052, -1.579, 19.409], [-6.61, -7.812, 19.521], [-0.076, 0.286, 19.441], [-1.671, -5.876, 19.636], [-1.88, -1.061, 19.887], [-3.566, -7.139, 19.783]]}}], "notes_on_the_results": {"notes": ["the search could add or remove atoms at the chemical potentials given, as if from a reservoir, and the interface energy includes what that gained; had the two crystals been their only source, with pure elements left over, the same cells would give 2.09 J/m², or less if those elements reacted in turn"]}, "run_times": ["structure search with the learned potential PET-MAD, 3 runs (236 to 251 atoms): 928 to 1,799 s each on 16 vCPUs (AMD EPYC, Intel Xeon).", "r²SCAN relaxation in our DFT code, 3 runs (236 to 251 atoms): 205 to 347 s each on 16 vCPUs (AMD EPYC).", "r²SCAN single point in our DFT code (251 atoms): 1,376 s on 16 vCPUs (AMD EPYC).", "r²SCAN single point in our DFT code, 2 runs (236 to 248 atoms): 168 to 281 s each on 16 vCPUs (AMD EPYC)."]}